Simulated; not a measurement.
{"formula": "BiMnSe2I", "space_group": "C2/m", "property": "orbital make-up of the electronic states", "method": {"name": "r²SCAN+rVV10, with Löwdin's projections of the states", "program": "our DFT code", "known_error": "In our tests on 61 crystals, our DFT code and VASP agreed within 0.05 eV on a centre and 1 point on a share nine times in ten, but another choice of orbitals often changes a share by 10 to 60% of itself, and typically moves a centre by 0.1 eV, or by 0.3 for an early metal's d and 0.7 for a metal's p."}, "notes": ["Our DFT code projects the states on free atoms' orbitals, made orthogonal by Löwdin's method, and our own script averages over energy, so counts and shares are approximate.", "A shell's centre is the mean energy of the middle 80% of its filled states, over all its element's atoms, and its marks are the means around their 10% and 90% points. Its count includes its share of the bonds, so a formally empty shell has one too.", "The shares of the highest filled and the lowest empty state are means over any states that are degenerate with them. Those within 0.3 eV can differ, since a flatter band nearby can outweigh that state.", "The rest of the states lies in shells that aren't named, such as most elements' outer s, or in no orbital, as between the atoms. Most metals' empty p shells aren't projected on, so their neighbours' counts and shares take in part of that weight.", "These states are calculated without spin–orbit coupling, which would split Bi 6p, I 5p and Se 4p.", "The remaining notes are on the crystal's structure and ground state.", "Without spin–orbit coupling, the gap in r²SCAN+rVV10 of a compound of Pb, Bi or Po can be far wider than the real one, as it is in PbTe and Bi₂Te₃.", "With spin–orbit coupling a gap in r²SCAN+rVV10 is usually too narrow, so it needn't be nearer the real one than the gap without.", "r²SCAN+rVV10 can choose the wrong magnetic order, or give one to a crystal that really has none."], "caution": "The crystal's structure or ground state is in some doubt; see the notes after the results.", "structure": {"cell": {"a": 13.342, "b": 4.101, "c": 10.008, "beta": 91.6}, "sites": [["Bi", "4i", 0.2887, 0, 0.1916], ["Mn", "2a", 0, 0, 0], ["Mn", "2c", 0, 0, 0.5], ["Se", "4i", 0.0702, 0, 0.756], ["Se", "4i", 0.3642, 0, 0.9423], ["I", "4i", 0.363, 0, 0.5702]], "relaxed_in": "r²SCAN+rVV10", "starting_structure": "a calculated one from the Materials Project"}, "values": {"filled_shells": {"Bi 6s": {"electrons_per_atom": 1.9, "centre_eV": -10.59, "lower_mark_eV": -13.9, "upper_mark_eV": -5.1}, "Bi 6p": {"electrons_per_atom": 2.3, "centre_eV": null, "lower_mark_eV": null, "upper_mark_eV": -1.5}, "Mn 3d": {"electrons_per_atom": 5.3, "centre_eV": -2.91, "lower_mark_eV": -4.0, "upper_mark_eV": -1.1}, "Se 4p": {"electrons_per_atom": 4.7, "centre_eV": -2.65, "lower_mark_eV": -4.9, "upper_mark_eV": -0.7}, "I 5p": {"electrons_per_atom": 5.5, "centre_eV": -2.41, "lower_mark_eV": -4.3, "upper_mark_eV": -0.8}}, "shares_within_0.3_eV_of_the_valence_band_top_percent": {"Se 4p": 48, "I 5p": 23, "Mn 3d": 23, "Bi 6p": 2, "Bi 6s": 1, "the rest": 3}, "shares_within_0.3_eV_of_the_conduction_band_bottom_percent": {"Bi 6p": 58, "Se 4p": 17, "Mn 3d": 8, "I 5p": 2, "the rest": 15}, "shares_of_the_highest_filled_state_percent": {"Se 4p": 66, "Mn 3d": 21, "I 5p": 8, "Bi 6s": 2, "Bi 6p": 1, "the rest": 2}, "shares_of_the_lowest_empty_state_percent": {"Bi 6p": 64, "Se 4p": 12, "Mn 3d": 4, "I 5p": 1, "Bi 6s": 1, "the rest": 18}}, "ground_state": {"method": "r²SCAN+rVV10", "program": "our DFT code", "energy_above_hull_meV_per_atom": 4, "magnetic_order": "antiferromagnetic"}, "notes_on_the_results": {"notes": ["Part of Bi 6p lies far down, among the s bands, which pull its lower mark down to −10.7 eV, and can pull its centre too, which comes out at −3.88 eV, so neither is given as a value.", "Energies are from the valence-band top, and states are counted down to −12 eV, or −17 for Bi 6s, Bi 6p, Se 4p and I 5p. A shell may have gaps between its marks, so its centre is a mean and needn't be a level. Weight in a distant band can pull a mark far out, and the centre too.", "The remaining notes are on the crystal's structure and ground state.", "The ground state's band edges weren't searched for again with spin–orbit coupling, so its gap with that may be too wide."]}, "run_times": {"this_property": ["Our DFT code, r²SCAN+rVV10 single point with density of states (20 atoms, 48 k-points, 378-point k-mesh for the density of states, spin-polarised): 10 min on 16 vCPUs (AMD EPYC)."]}}